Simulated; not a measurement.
{"formula": "LaRu2Si2N", "space_group": "I4/mmm", "property": "electric field gradients and quadrupole couplings", "method": {"name": "r²SCAN", "program": "dft", "known_error": "In our tests on 74 crystals, 83 quadrupole couplings of various elements lay typically 10% from the measured ones, and within 25% four times in five, though small ones can be far off."}, "notes": ["The gradients are for atoms at rest. Vzz is the tensor's principal value of largest size. A coupling is the size of eQVzz/h, for the isotope's tabulated quadrupole moment Q (Stone, IAEA, INDC(NDS)-0833, 2021)."], "caution": "Some of these results are doubtful; see the notes after them.", "structure": {"cell": {"a": 4.103, "c": 11.423}, "sites": [["La", "2a", 0, 0, 0], ["Ru", "4d", 0, 0.5, 0.25], ["Si", "4e", 0, 0, 0.3481], ["N", "2b", 0, 0, 0.5]], "relaxed_in": "r²SCAN", "starting_structure": "a calculated one, made by putting other elements into a structure from the Materials Project or the Crystallography Open Database and relaxing it with the learned potential PET-OMat"}, "values": {"sites": {"La": {"Vzz_1e21_V_per_m2": -11.9, "asymmetry": 0.0, "isotope": "139La", "quadrupole_coupling_size_MHz": 59.4, "highest_NQR_line_MHz": 12.7}, "Ru": {"Vzz_1e21_V_per_m2": 12.6, "asymmetry": 0.0, "isotope": "101Ru", "quadrupole_coupling_size_MHz": 140, "highest_NQR_line_MHz": 41.9}, "Si": {"Vzz_1e21_V_per_m2": 0.49, "asymmetry": 0.0}, "N": {"Vzz_1e21_V_per_m2": -0.09, "asymmetry": 0.0, "Vzz_axis": "along c (towards a neighbouring Si)", "isotope": "14N", "quadrupole_coupling_size_MHz": 0.045, "highest_NQR_line_MHz": 0.033}}}, "ground_state": {"method": "r²SCAN", "program": "dft", "energy_above_hull_meV_per_atom": 5, "magnetic_order": "none"}, "notes_on_the_results": {"notes": ["By Löwdin's projections, N's p orbital along the axis of Vzz holds 1.42 electrons, and the two across it 1.49 each on average. These counts move charge from anions to cations, so they compare only between sites with like neighbours, and to about 0.03 electron. In our tests an imbalance of under 0.2 electron followed the gradient poorly.", "At La, Ru and Si, a coarser mesh of k-points may change the gradient by up to a quarter, or by 0.04 × 10²¹ V/m² where it is small."]}, "run_times": {"this_property": ["r²SCAN single point with electric field gradients (6 atoms, 4,000 k-points): 10 s on 16 vCPUs (AMD EPYC).", "r²SCAN single point with electric field gradients (6 atoms, 1,944 k-points): 15 s on 4 vCPUs (AMD EPYC).", "r²SCAN single point (6 atoms, 864 k-points): 10 s on 4 vCPUs (AMD EPYC).", "Together these used 4.3 vCPU-minutes."]}}